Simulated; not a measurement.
{"formula": "NiPd2Te2", "space_group": "Ibam", "property": "dilute substitutional solute", "of": {"solute": "Si"}, "method": {"name": "r²SCAN supercell, relaxed in a fixed cell and corrected for its strain", "program": "dft", "known_error": "In pure non-magnetic metals, plain r²SCAN missed 22 measured heats of solution by 0.13 eV on average and up to 0.5, 32 changes of volume by 0.6 Å³ and up to 3.8, with transition metals' the worst, and 18 bindings with a vacancy by 0.07 eV and up to 0.2, and all three heats at saturation were 0.3 to 0.7 eV too high; no compound was checked."}, "notes": ["One atom of Si took the place of one of Te or Pd or Ni in a supercell of 50 atoms that repeats every 10.1 Å, and the atoms were relaxed in the fixed cell. Each of three unlike sites was calculated.", "The values leave out spin–orbit coupling."], "structure": {"cell": {"a": 6.36, "b": 11.462, "c": 5.123}, "sites": [["Ni", "4a", 0, 0, 0.25], ["Pd", "8j", 0.132, 0.3953, 0], ["Te", "8j", 0.2213, 0.1441, 0]], "relaxed_in": "r²SCAN", "starting_structure": "a calculated one from the Materials Project"}, "values": {"replaces": "Te", "heat_of_solution_from_its_element_eV": -0.61, "chemical_potential_of_the_replaced_atom_for_that_heat_from_its_element_eV": -0.4, "heat_of_solution_at_saturation_eV": 1.31, "change_of_volume_Å3_per_solute_atom": -7.8}, "ground_state": {"method": "r²SCAN", "program": "dft", "energy_above_hull_meV_per_atom": 21, "magnetic_order": "none"}, "notes_on_the_results": {"notes": ["Its heat of solution on Te is −0.61 eV, counted from Si (space group Fd-3m), so dissolving it gives off heat. By these energies the host lies above a mixture of other phases, and so can't grow in equilibrium. The conditions that those would set stand in for its growth, and of them the one that favours the solute most is taken, with a chemical potential, counted from the element at 0 K, of −0.40 eV for Te, in equilibrium with elemental Ni and solid Ni₃Te₂ (structure by analogy). The heat would be 1.41 eV on Pd and 1.47 eV on Ni, in the growth that favours each. So those differences needn't be site preferences. The Si prefers the site of Te to that of Pd by 2.05 eV where the host is grown poorest in Te, and the site of Te to that of Pd by 1.99 eV where it is poorest in Pd or Ni. At saturation the heat on Te is 1.31 eV, with chemical potentials, counted from the elements at 0 K, of −1.88 eV for Si and −0.37 eV for Te, in equilibrium with solid Ni₃Te₂ (structure by analogy), solid Ni₃Te₄ (structure by analogy) and solid Ni₅SiTe₂ (structure by analogy). That heat depends on how stable solid Ni₃Te₂, solid Ni₃Te₄ and solid Ni₅SiTe₂ really are, for which only a predicted structure was used. The higher the heat at saturation, the less dissolves. The host lies 21 meV per atom above its competing phases of other formulas, and is taken as level with them for the chemical potentials, which is a convention: setting them by the host and some of those phases could move a heat by many times that much.", "With the Si on Te, relaxing moves the nearest atoms: 2 Ni by 0.14 Å inwards; 5 Pd by 0.19 to 0.43 Å inwards. The Si ends 0.10 Å off the site, and as nearest neighbours has 2 Ni at 2.34 Å and 5 Pd at 2.43 to 2.69 Å. By the cell's stress and the host's bulk modulus, each atom of Si would shrink the crystal by 7.8 Å³, or 42% of a mean atom's volume. For the fixed cell's strain, 0.02 eV has been taken off its energy there. This state has no moments, and no run started with one on the solute.", "On Pd the Si would change the volume by +5.8 Å³, and has 2 Ni at 2.45 Å, 5 Pd at 2.51 to 3.49 Å and 5 Te at 2.77 to 3.22 Å. On Ni it would change the volume by +9.4 Å³, and has 2 Ni at 2.26 Å, 4 Pd at 2.71 to 2.91 Å and 4 Te at 2.77 to 2.81 Å.", "No site between the atoms was calculated. Each cell was relaxed again after the Si had been pushed 0.3 Å off its place, so that no symmetry could hold it. That gained no more than 0.02 eV. A lower form may still have been missed. Zero-point motion and the entropy of vibrations are left out."]}, "run_times": {"this_property": ["Choice of a supercell: 3 s on 16 vCPUs (AMD EPYC).", "r²SCAN single point, 9 runs: from 11 s (10 atoms, 750 k-points) to 2.7 min (50 atoms, 18 k-points, spin-polarised) on 16 vCPUs, summing to 15 min.", "r²SCAN relaxation in a fixed cell, 9 runs (50 atoms, 18 k-points): from 33 s (4 steps) to 4.0 min (7 steps) on 16 vCPUs, summing to 14 min.", "Together these used 7.6 vCPU-hours.", "Its runs, timed or not, include those on the perfect crystal, but not any shared ones behind its elements' energies and its competing phases."]}}